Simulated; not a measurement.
{"formula": "NaBa3BiO6", "space_group": "R-3c", "property": "orbital make-up of the electronic states", "method": {"name": "r²SCAN, with Löwdin's projections of the states", "program": "our DFT code", "known_error": "In our tests on 61 crystals, our DFT code and VASP agreed within 0.05 eV on a centre and 1 point on a share nine times in ten, but another choice of orbitals often changes a share by 10 to 60% of itself, and typically moves a centre by 0.1 eV, or by 0.3 for an early metal's d and 0.7 for a metal's p."}, "notes": ["Our DFT code projects the states on free atoms' orbitals, made orthogonal by Löwdin's method, and our own script averages over energy, so counts and shares are approximate.", "A shell's centre is the mean energy of the middle 80% of its filled states, over all its element's atoms, and its marks are the means around their 10% and 90% points. Its count includes its share of the bonds, so a formally empty shell has one too.", "What a shell has below the lowest energy that is counted, as in the 2s bands of N, O and F, is left out, so its count can be short.", "Energies are from the valence-band top, and states are counted down to −12 eV, or −17 for Ba 5p and Bi 6s. A shell may have gaps between its marks, so its centre is a mean and needn't be a level. Weight in a distant band can pull a mark far out, and the centre too.", "The shares of the highest filled and the lowest empty state are means over any states that are degenerate with them. Those within 0.3 eV can differ, since a flatter band nearby can outweigh that state.", "The rest of the states lies in shells that aren't named, such as most elements' outer s, or in no orbital, as between the atoms. Most metals' empty p shells aren't projected on, so their neighbours' counts and shares take in part of that weight.", "The empty d shell of Ba is projected on for the shares, and not for the counts.", "The d shell of Ba is wide enough to take in part of the neighbours' states, so its weight in the filled states can be too high.", "These states are calculated without spin–orbit coupling, which would split Ba 5p and Bi 6p.", "The remaining notes are on the crystal's structure and ground state.", "The gap in r²SCAN is typically 20 to 30% too narrow, by our tests."], "values": {"filled_shells": {"Ba 5p": {"electrons_per_atom": 5.9, "centre_eV": -10.47, "lower_mark_eV": -10.8, "upper_mark_eV": -9.6}, "Bi 6s": {"electrons_per_atom": 1.0, "centre_eV": -7.84, "lower_mark_eV": -9.1, "upper_mark_eV": -7.8}, "Bi 6p": {"electrons_per_atom": 1.2, "centre_eV": -3.07, "lower_mark_eV": -4.0, "upper_mark_eV": -2.9}, "O 2p": {"electrons_per_atom": 5.2, "centre_eV": -1.11, "lower_mark_eV": -3.5, "upper_mark_eV": -0.3}}, "shares_within_0.3_eV_of_the_valence_band_top_percent": {"O 2p": 94, "Ba 5d": 2, "the rest": 3}, "shares_within_0.3_eV_of_the_conduction_band_bottom_percent": {"O 2p": 41, "Bi 6s": 22, "Ba 5d": 9, "the rest": 28}, "shares_of_the_highest_filled_state_percent": {"O 2p": 97, "the rest": 3}, "shares_of_the_lowest_empty_state_percent": {"O 2p": 36, "Bi 6s": 20, "Ba 5d": 9, "the rest": 36}}, "structure": {"cell": {"a": 10.432, "c": 12.121}, "sites": [["Na", "6a", 0, 0, 0.25], ["Ba", "18e", 0.3504, 0, 0.25], ["Bi", "6b", 0, 0, 0], ["O", "36f", 0.0214, 0.1753, 0.3972]], "relaxed_in": "r²SCAN", "starting_structure": "a calculated one from the Materials Project"}, "ground_state": {"method": "r²SCAN", "program": "our DFT code", "energy_above_hull_meV_per_atom": 0, "magnetic_order": "none"}, "notes_on_the_results": {"notes": ["The highest energy at which Ba 5p holds most of the states is −10.05 eV, and the next band begins 2.15 eV above that."]}, "run_times": {"this_property": ["Our DFT code, r²SCAN single point with density of states, 2 runs (22 atoms, 4×4×4 k-mesh, 8×8×8 k-mesh for the density of states): 24 to 28 s each on 16 vCPUs (AMD EPYC).", "Of these, the runs added for the analysis of the shells (methods run: r²SCAN) used 7.5 vCPU-minutes.", "Of these, the runs added for the analysis of the band edges (methods run: r²SCAN) used 6.4 vCPU-minutes.", "A calculation may also rest on runs that weren't added for it."]}}